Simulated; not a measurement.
{"formula": "Y4ZnAl3", "space_group": "P4/mmm", "property": "orbital make-up of the electronic states", "method": {"name": "r²SCAN, with Löwdin's projections of the states", "program": "our DFT code", "known_error": "In our tests on 61 crystals, our DFT code and VASP agreed within 0.05 eV on a centre and 1 point on a share nine times in ten, but another choice of orbitals often changes a share by 10 to 60% of itself, and typically moves a centre by 0.1 eV, or by 0.3 for an early metal's d and 0.7 for a metal's p."}, "notes": ["Our DFT code projects the states on free atoms' orbitals, made orthogonal by Löwdin's method, and our own script averages over energy, so counts and shares are approximate.", "A shell's centre is the mean energy of the middle 80% of its filled states, over all its element's atoms, and its marks are the means around their 10% and 90% points. Its count includes its share of the bonds, so a formally empty shell has one too.", "In our tests against measurement (in arXiv:1505.05245 and arXiv:2007.11150), r²SCAN put the d states of Zn and Cd 1.6 to 3.2 eV too high.", "Energies are from the Fermi level, and states are counted down to −17 eV. A shell may have gaps between its marks, so its centre is a mean and needn't be a level. Weight in a distant band can pull a mark far out, and the centre too.", "Densities of states are of both spins, and are converged to about 5%, except beside narrow peaks and in dips. Those at the Fermi level are averaged over about 0.1 eV, so beside a steep edge they take in its tail.", "The rest of the states lies in shells that aren't named, such as most elements' outer s, or in no orbital, as between the atoms. Most metals' empty p shells aren't projected on, so their neighbours' counts and shares take in part of that weight.", "The d shell of Y is wide enough to take in part of the neighbours' states, so its weight in the filled states and at the Fermi level can be too high."], "values": {"filled_shells": {"Y 4d": {"electrons_per_atom": 2.3, "centre_eV": -1.95, "lower_mark_eV": -5.0, "upper_mark_eV": -0.3}, "Zn 3d": {"electrons_per_atom": 9.9, "centre_eV": -7.23, "lower_mark_eV": -7.3, "upper_mark_eV": -7.1}, "Al 3p": {"electrons_per_atom": 2.2, "centre_eV": -2.11, "lower_mark_eV": -4.9, "upper_mark_eV": -0.7}}, "states_at_the_fermi_level_per_eV_per_atom": 0.42, "mean_states_per_eV_per_atom_in_ranges_from_the_fermi_level": {"−1.5 to 0 eV": 0.6, "−0.3 to 0 eV": 0.5, "0 to 0.3 eV": 0.4, "0 to 1.5 eV": 0.79}, "shares_at_the_fermi_level_percent": {"Y 4d": 71, "Al 3p": 17, "the rest": 12}, "states_at_the_fermi_level_per_eV_per_atom_of_its_element": {"Y 4d": 0.6, "Zn 3d": 0.015, "Al 3p": 0.19}}, "structure": {"cell": {"a": 3.563, "c": 14.639}, "sites": [["Y", "2g", 0, 0, 0.1204], ["Y", "2g", 0, 0, 0.3735], ["Zn", "1c", 0.5, 0.5, 0], ["Al", "1d", 0.5, 0.5, 0.5], ["Al", "2h", 0.5, 0.5, 0.2459]], "relaxed_in": "r²SCAN", "starting_structure": "a calculated one from the Alexandria database"}, "ground_state": {"method": "r²SCAN", "program": "our DFT code", "energy_above_hull_meV_per_atom": 22, "magnetic_order": "none"}, "notes_on_the_results": {"notes": ["Within 1.5 eV of the Fermi level the density of states, per eV and atom and averaged over about 0.1 eV, is highest (1.28) at +1.15 eV. Within 1.5 eV of the Fermi level it is lowest (0.30) at +0.30 eV."]}, "run_times": {"this_property": ["Our DFT code, r²SCAN single point with density of states (8 atoms, 300 k-points, 1,620-point k-mesh for the density of states): 12 s on 16 vCPUs (AMD EPYC)."]}}